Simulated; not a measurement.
{"formula": "V5Mn3", "space_group": "P4/mmm", "property": "electric field gradients and quadrupole couplings", "method": {"name": "r²SCAN", "program": "dft", "known_error": "In our tests on 74 crystals, none a known magnet or with a U, 83 quadrupole couplings lay typically 10% from the measured ones, but small ones can be far off, and in four salts with nearly degenerate d orbitals Fe's Mössbauer splittings were mostly 1.6 to 3 times too large."}, "notes": ["The gradients are for atoms at rest. Vzz is the tensor's principal value of largest size. A coupling is the size of eQVzz/h, for the isotope's tabulated quadrupole moment Q (Stone, IAEA, INDC(NDS)-0833, 2021). A site's number counts its element's sites in the structure's order.", "The gradients are those of the magnetic state, whose order, uneven filling of the orbitals or slight distortion can give a site a gradient or an asymmetry that the structure's symmetry forbids. Where it makes a site's atoms differ, the largest is given. An NQR line leaves out the hyperfine field of that order, which would split it.", "The remaining notes are on the crystal's structure and ground state.", "r²SCAN can give a metal moments that are too large, or that the real one lacks, and can choose the wrong order.", "r²SCAN's large moments on V made several metals' volumes over 5% too large in our tests."], "caution": "Some of these results are doubtful; see the notes after them.", "values": {"sites": {"V1": {"Vzz_1e21_V_per_m2": 0.12, "asymmetry": 0.0, "Vzz_axis": "along c", "isotope": "51V", "quadrupole_coupling_size_MHz": 0.146, "highest_NQR_line_MHz": 0.031}, "V2": {"Vzz_1e21_V_per_m2": 1.11, "asymmetry": 0.0, "Vzz_axis": "along c", "isotope": "51V", "quadrupole_coupling_size_MHz": 1.39, "highest_NQR_line_MHz": 0.298}, "V3": {"Vzz_1e21_V_per_m2": 1.41, "asymmetry": 0.0, "Vzz_axis": "along c", "isotope": "51V", "quadrupole_coupling_size_MHz": 1.77, "highest_NQR_line_MHz": 0.38}, "Mn1": {"Vzz_1e21_V_per_m2": -1.87, "asymmetry": 0.0, "isotope": "55Mn", "quadrupole_coupling_size_MHz": 14.9, "highest_NQR_line_MHz": 4.47}, "Mn2": {"Vzz_1e21_V_per_m2": -0.76, "asymmetry": 0.0, "isotope": "55Mn", "quadrupole_coupling_size_MHz": 6.04, "highest_NQR_line_MHz": 1.81}}}, "structure": {"cell": {"a": 2.924, "c": 11.818}, "sites": [["V", "1a", 0, 0, 0], ["V", "2g", 0, 0, 0.2469], ["V", "2h", 0.5, 0.5, 0.378], ["Mn", "1b", 0, 0, 0.5], ["Mn", "2h", 0.5, 0.5, 0.1243]], "relaxed_in": "r²SCAN", "starting_structure": "a calculated one from the Open Quantum Materials Database"}, "ground_state": {"method": "r²SCAN", "program": "dft", "energy_above_hull_meV_per_atom": 13, "magnetic_order": "ferrimagnetic"}, "notes_on_the_results": {"notes": ["At V1, a coarser mesh of k-points changes the gradient by 13%.", "By Löwdin's projections, V1's d orbitals hold 3.94 electrons, and dxy + dx²−y² − (dxz + dyz)/2 − dz² is +0.01, with z along the axis of Vzz; V2's d orbitals hold 4.00 electrons, and dxy + dx²−y² − (dxz + dyz)/2 − dz² is 0.00, with z along the axis of Vzz; V3's d orbitals hold 4.00 electrons, and dxy + dx²−y² − (dxz + dyz)/2 − dz² is +0.01, with z along the axis of Vzz. These counts move charge from anions to cations, so they compare only between sites with like neighbours, and to about 0.03 electron. A positive imbalance makes Vzz more positive, but uneven p orbitals, which aren't counted, often outweigh it.", "At Mn1 and Mn2, a coarser mesh of k-points may change the gradient by up to a quarter, or by 0.04 × 10²¹ V/m² where it is small."]}, "run_times": {"this_property": ["r²SCAN single point with electric field gradients, 2 runs (8 atoms, spin-polarised): 69 s (1,800 k-points) and 79 s (3,920 k-points) on 16 vCPUs (AMD EPYC).", "r²SCAN single point (8 atoms, 864 k-points, spin-polarised): 1.9 min on 4 vCPUs (AMD EPYC).", "Together these used 47 vCPU-minutes."]}}